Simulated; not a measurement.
{"formula": "MgHfCoRh", "space_group": "P4mm", "property": "relaxed structure and formation energy", "method": {"name": "r²SCAN", "program": "dft", "known_error": "On magnetic metals in our tests, it missed measured formation enthalpies by 0.08 eV per atom and volumes by 2% on average. Its competing phases and elements may have used any of our builds. Put on one zero, their energies agreed within 0.13 meV per atom in nine of ten, but about one magnetic run in fifty ended in another state."}, "notes": ["A learned potential took the relaxation's first steps, and DFT finished it. No distortion of lower symmetry was looked for, except any that an order of spins or orbitals brings, so the crystal may be unstable against one.", "The values with spin–orbit coupling rest on a further run, with no atom moved and the spins started along c. All the others leave it out.", "The hull is built from a list of measured and predicted phases of these elements, in the same method. Most of those were relaxed by a learned potential and then loosely by DFT, which in a few left the potential's cell as it was.", "In our tests the cohesive energies of 22 transition metals missed by 0.4 eV per atom on average, and a compound carries its elements' errors in proportion.", "The states at the Fermi level are averaged over about 0.1 eV.", "Our list of phases has no other structure of this formula, so none was compared.", "r²SCAN puts the magnetic metals Cr, Fe and Co too low in energy beside many of their compounds, so one that has been made can seem unstable, most of all where that element is among its competing phases. In our tests, the formation energies of CoSb, Co₂P, Zr₂Co, HfCo₂, FeGe, FeSi and Cr₃Si lay about 0.1 to 0.2 eV per atom above measured ones, but those of Pt's alloys with Cr or Fe (CrPt₃, FePt, FePt₃ and Fe₃Pt) lay about as far below.", "r²SCAN can give a metal moments that are too large, or that the real one lacks, and can choose the wrong order."], "structure": {"cell": {"a": 3.169, "c": 6.164}, "sites": [["Mg", "1a", 0, 0, 0], ["Hf", "1a", 0, 0, 0.4877], ["Co", "1b", 0.5, 0.5, 0.2514], ["Rh", "1b", 0.5, 0.5, 0.742]], "relaxed_in": "r²SCAN", "before_relaxation": {"source": "a calculated one from the Alexandria database", "space_group": "P4mm", "cell": {"a": 3.175, "c": 6.171}, "sites": [["Mg", "1a", 0, 0, 0], ["Hf", "1a", 0, 0, 0.4823], ["Co", "1b", 0.5, 0.5, 0.2522], ["Rh", "1b", 0.5, 0.5, 0.7422]]}}, "values": {"formation_energy_eV_per_atom": -0.507, "energy_above_hull_meV_per_atom": 63, "cohesive_energy_eV_per_atom": 5.07, "band_gap_eV": 0.0, "states_at_fermi_level_per_eV_per_atom": 0.34, "unenhanced_sommerfeld_coefficient_mJ_per_K2_per_mol_of_atoms": 0.79, "density_g_per_cm3": 9.78, "volume_Å3_per_atom": 15.48, "magnetic_order": "antiferromagnetic", "kind_of_order_is_decided_in_this_method": true, "net_moment_μB_per_formula_unit": 0.0, "formation_energy_with_spin_orbit_eV_per_atom": -0.511, "band_gap_with_spin_orbit_eV": 0.0, "states_at_fermi_level_with_spin_orbit_per_eV_per_atom": 0.33, "dimensions_of_bonding": 3, "is_polar": true, "nearest_neighbours_Å": {"Hf–Co": 2.67, "Mg–Co": 2.72, "Hf–Rh": 2.73}, "neighbours": {"Mg": "4 Co at 2.72 Å, 4 Rh at 2.75 Å, 2 Hf at 3.01 and 3.16 Å and 4 Mg at 3.17 Å", "Hf": "4 Co at 2.67 Å, 4 Rh at 2.73 Å, 2 Mg at 3.01 and 3.16 Å and 4 Hf at 3.17 Å", "Co": "4 Hf at 2.67 Å, 4 Mg at 2.72 Å, 2 Rh at 3.02 and 3.14 Å and 4 Co at 3.17 Å", "Rh": "4 Hf at 2.73 Å, 4 Mg at 2.75 Å, 2 Co at 3.02 and 3.14 Å and 4 Rh at 3.17 Å"}, "lowest_mixture_of_other_formulas": [{"formula": "MgHfRh2", "space_group": "Fm-3m", "share_of_atoms": 0.457, "formation_energy_eV_per_atom": -0.906, "structure_is_from": "the Materials Project"}, {"formula": "Hf6Co23", "space_group": "Fm-3m", "share_of_atoms": 0.195, "formation_energy_eV_per_atom": -0.211, "structure_is_from": "the Materials Project"}, {"formula": "HfCo", "space_group": "Pm-3m", "share_of_atoms": 0.191, "formation_energy_eV_per_atom": -0.412, "structure_is_from": "the Materials Project"}, {"formula": "Mg44Rh7", "space_group": "F-43m", "share_of_atoms": 0.157, "formation_energy_eV_per_atom": -0.228, "structure_is_from": "the Materials Project"}], "energy_above_that_mixture_meV_per_atom": 63}, "notes_on_the_results": {"notes": ["The formation energy is relative to hcp Mg, hcp Hf, ferromagnetic fcc Co (lower in r²SCAN than its usual form) and fcc Rh."]}, "run_times": {"relaxation_and_ground_state": ["The learned potential PET-OMat, first guess at the structure, which DFT may not use (4 atoms): 13 s on 4 vCPUs (AMD EPYC).", "r²SCAN single point, 9 runs: from 11 s (4 atoms, 512 k-points, light settings) to 66 s (16 atoms, 128 k-points, spin-polarised, light settings) on 4 vCPUs (Intel Xeon), summing to 4.5 min.", "r²SCAN single point (8 atoms, 1,734 k-points, spin-polarised): 49 s on 16 vCPUs (Intel Xeon).", "r²SCAN relaxation (4 atoms, 576 k-points, spin-polarised, 6 steps): 37 s on 4 vCPUs (Intel Xeon).", "r²SCAN relaxation, 4 runs (spin-polarised): from 18 s (8 atoms, 300 k-points, 6 steps) to 24 s (4 atoms, 3,388 k-points, 5 steps) on 16 vCPUs, summing to 84 s.", "r²SCAN single point with band energies (8 atoms, 1,734 k-points, bands at 198 k-points, spin-polarised): 73 s on 16 vCPUs (Intel Xeon).", "r²SCAN single point with density of states (8 atoms, 243 k-points, 1,944-point k-mesh for the density of states, spin-polarised): 15 s on 16 vCPUs (AMD EPYC).", "r²SCAN+SOC single point with density of states (8 atoms, 243 k-points, 1,944-point k-mesh for the density of states): 51 s on 16 vCPUs (Intel Xeon).", "Together these used 94 vCPU-minutes."]}}